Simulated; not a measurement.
{"formula": "Al(IO3)3", "space_group": "P6_3", "property": "spontaneous polarisation and its reversal", "method": {"name": "r²SCAN, with a search for a non-polar structure from which the Berry phase could be followed, at 0 K", "program": "The DFT code, with our own scripts for that search", "known_error": "In our tests on eight crystals a second program repeated the reference's energy within about 4 meV per atom, but those references all had sound paths to their crystals, and lay less than 200 meV per atom above them."}, "notes": ["The reference was relaxed with its symmetry held, and is given with its own axes, origin and order of sites.", "Of six far references that were found, DFT was given only the two that a learned potential, PET-OMat, chose after relaxing each itself. No value here is the potential's.", "References were sought only in the crystal's primitive cell. An antipolar order that needs a larger cell wasn't tried, and could lie far lower, even below the crystal.", "The values leave out spin–orbit coupling.", "The remaining notes are on the crystal's structure and ground state.", "The gap in r²SCAN is typically 20 to 30% too narrow, by our tests."], "caution": "Some of these results are doubtful; see the notes after them.", "values": {"spontaneous_polarisation_μC_per_cm2": null, "switching_barrier_upper_bound_meV_per_atom": null, "polar_well_depth_upper_bound_meV_per_atom": null, "ideal_switching_field_upper_bound_MV_per_cm": null, "reference_energy_above_the_crystal_meV_per_atom": 467, "reference_structure": {"space_group": "P6_322", "cell": {"a": 9.307, "c": 5.554}, "sites": [["Al", "2c", "1/3", "2/3", 0.25], ["I", "6g", 0.3041, 0, 0], ["O", "6h", 0.1167, 0.2334, 0.25], ["O", "12i", 0.1594, 0.5237, 0.0381]]}}, "structure": {"cell": {"a": 9.018, "c": 5.25}, "sites": [["Al", "2b", "1/3", "2/3", 0], ["I", "6c", 0.0226, 0.3355, 0.6416], ["O", "6c", 0.0423, 0.2161, 0.8982], ["O", "6c", 0.132, 0.5498, 0.7941], ["O", "6c", 0.1935, 0.7103, 0.2218]], "relaxed_in": "r²SCAN", "starting_structure": "a calculated one from the Materials Project"}, "ground_state": {"method": "r²SCAN", "program": "dft", "energy_above_hull_meV_per_atom": 0, "magnetic_order": "none"}, "notes_on_the_results": {"notes": ["No polarisation or barrier is given. The reference is a non-polar structure halfway to the reversed crystal, but it has no gap, or one under 0.15 eV, in r²SCAN (whose gaps are usually too narrow). Each atom is taken straight to a nearby place of its kind in the reversed copy, so routes on which a group turns far, and most on which layers slide, aren't tried.", "The reference lies so high that it says little of how firmly the crystal is polar, and no depth is given for the polar well.", "The search went on to far references, which take a large shear, or a shift of over 1.2 Å for some atom or 0.56 Å as a root mean square. Their paths' values are printed only for comparison, since a real crystal may well not switch by so long a route.", "A far one, in space group P6_3/m, lies 145 meV per atom above the crystal. Its unrelaxed path's barrier is 551 meV per atom, and it carries 189 μC/cm².", "The remaining notes are on the crystal's structure and ground state.", "An estimate puts this formula's other structure higher. It rests on a stored DFT result in the DFT code's r²SCAN+rVV10, shifted by a fit to the scale of the DFT code's r²SCAN. Only the shift depends on a structure that a learned potential relaxed."]}, "run_times": {"this_property": ["r²SCAN relaxation, 6 runs (26 atoms): from 11 s (112 k-points, 2 steps) to 38 s (3×3×3 k-mesh, 15 steps) on 16 vCPUs (AMD EPYC), summing to 2.0 min.", "r²SCAN single point, 2 runs (26 atoms): 21 s (100 k-points) and 22 s (243 k-points) on 16 vCPUs (AMD EPYC).", "The learned potential PET-OMat, screening of polarisation-switching paths (26 atoms, 6 paths): 49 s on 4 vCPUs (AMD EPYC).", "r²SCAN relaxation, unconverged (26 atoms, 36 k-points, 40 steps): 1.9 min on 16 vCPUs (AMD EPYC).", "r²SCAN single point with band energies, 2 runs (26 atoms, 45 k-points): 11 s (bands at 55 k-points) and 13 s (bands at 47 k-points) on 16 vCPUs (AMD EPYC).", "r²SCAN single point with Berry-phase polarisation, 20 runs (26 atoms, 45 k-points): 15 to 21 s each on 4 vCPUs (AMD EPYC), summing to 6.1 min.", "Together these used 1.8 vCPU-hours."]}}